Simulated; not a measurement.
{"formula": "CaTiSiO5", "space_group": "C2/c", "property": "relaxed structure and formation energy", "method": {"name": "r²SCAN", "program": "dft", "known_error": "On oxides and halides in our tests, it missed measured formation enthalpies by 0.07 eV per atom and volumes by 1% on average. Its competing phases and elements may have used any of our builds. Put on one zero, their energies agreed within 0.13 meV per atom in nine of ten, but about one magnetic run in fifty ended in another state."}, "notes": ["A learned potential took the relaxation's first steps, and DFT finished it. No distortion of lower symmetry was looked for, except any that an order of spins or orbitals brings, so the crystal may be unstable against one.", "The hull is built from a list of measured and predicted phases of these elements, in the same method. Most of those were relaxed by a learned potential and then loosely by DFT, which in a few left the potential's cell as it was.", "In our tests the cohesive energies of 22 transition metals missed by 0.4 eV per atom on average, and a compound carries its elements' errors in proportion.", "A label such as O1 counts that element's sites, in the structure's order.", "The formation energy is relative to fcc Ca, ω-Ti (lower in r²SCAN than its usual form), diamond Si and O₂ molecules.", "In a wide-gap oxide of Ti, V, Nb, Ta, Mo or W, the gap in r²SCAN is typically 0 to 15% below the measured edge of absorption, by our tests."], "values": {"formation_energy_eV_per_atom": -3.323, "energy_above_hull_meV_per_atom": 0, "cohesive_energy_eV_per_atom": 6.53, "band_gap_eV": 3.47, "gap_is_direct": false, "least_direct_gap_eV": 3.57, "density_g_per_cm3": 3.54, "volume_Å3_per_atom": 11.51, "magnetic_order": "none", "dimensions_of_bonding": 3, "is_polar": false, "nearest_neighbours_Å": {"Si–O": 1.63, "Ti–O": 1.86, "Ca–O": 2.26}, "neighbours": {"Ca": "9 O (7 at 2.26 to 2.60 and 2 at 3.23 Å) and 1 Si at 3.06 Å [2 more O at 3.57 Å]", "Ti": "6 O (2 at 1.86, 2 at 1.99 and 2 at 2.02 Å) [TiO₆ octahedron]", "Si": "4 O (2 at 1.63 and 2 at 1.64 Å) [SiO₄ tetrahedron, angles 104 to 112°]", "O1": "2 Ti at 1.86 Å (142° apart) and 1 Ca at 2.26 Å", "O2": "1 Si at 1.64 Å, 1 Ti at 2.02 Å (Si–O–Ti 127°) and 2 Ca at 2.43 and 2.60 Å", "O3": "1 Si at 1.63 Å, 1 Ti at 1.99 Å (Si–O–Ti 142°) and 2 Ca at 2.41 and 3.23 Å"}, "shortest_distances_of_other_pairs_Å": {"Ti–Si": 3.29, "Ca–Ti": 3.36, "Ti–Ti": 3.52, "Si–Si": 3.91, "Ca–Ca": 3.97}, "lowest_mixture_of_other_formulas": [{"formula": "CaSiO3", "space_group": "P-1", "share_of_atoms": 0.625, "formation_energy_eV_per_atom": -3.277, "structure_is_from": "the Materials Project"}, {"formula": "TiO2", "space_group": "I4_1/amd", "share_of_atoms": 0.375, "formation_energy_eV_per_atom": -3.326, "structure_is_from": "the Materials Project"}], "energy_above_that_mixture_meV_per_atom": -28}, "measured": ["Measured at 298 K, in space group P2_1/c: a = 6.562 Å, b = 8.714 Å, c = 7.068 Å and β = 113.82° (Taylor and Brown, American Mineralogist 61, 435, 1976; COD 9000509). The relaxed volume is 0.4% smaller. The relaxed crystal is more symmetric than the measured one: its cell's shape differs by strains of up to 0.3%, and its atoms are displaced by up to 0.10 Å. The measured crystal has twice as many atoms in its primitive cell.", "The measured melting point is 1655 K (quoted by Kracek, Geological Survey Bulletin 1144-D, 1963).", "The measured heat of fusion is 17.38 kJ per mole of atoms, at 1,656 K, by drop and solution calorimetry (Nerád et al., Chemical Papers, 2006).", "Another published value of the heat of fusion is 15.47 kJ per mole of atoms, at 1,670 K, by calorimetry (quoted by Ye et al., Materials, 2025).", "The measured bulk modulus is 123.3 GPa, by high-pressure x-ray diffraction, on a powder, for the crystal whose published structure has space group P2_1/c (Angel et al., American Mineralogist, 1999).", "The measured heat capacity is 17.36 J/(K·mol of atoms), at 298 K, for the crystal whose published structure has space group P2_1/c (assessed by Robie and Hemingway, U.S. Geological Survey Bulletin 2131, 1995).", "The measured standard entropy is 16.15 J/(K·mol of atoms), at 298 K, for the crystal whose published structure has space group P2_1/c (assessed by Robie and Hemingway, U.S. Geological Survey Bulletin 2131, 1995).", "Measured: density 3.53 g/cm³ (titanite, calculated from X-ray cell).", "Measured: density 3.5 g/cm³ (titanite).", "Measured on CaTiSiO5 (titanite, P21/c): formation enthalpy -2601.4 kJ/mol, or -3.3702 eV/atom (298.15 K).", "Measured on CaTiSiO5 (titanite, P21/c): formation enthalpy -2603 kJ/mol, or -3.3723 eV/atom (298 K).", "Measured on CaTiSiO5 (sphene): formation enthalpy -2598.7 kJ/mol (298 K).", "Measured: volume 11.43 Å³/atom (diffraction).", "Measured: volume 11.49 Å³/atom (diffraction)."], "structure": {"cell": {"a": 6.574, "b": 8.698, "c": 7.038, "beta": 113.81}, "sites": [["Ca", "4e", 0, 0.3296, 0.25], ["Ti", "4a", 0, 0, 0], ["Si", "4e", 0, 0.681, 0.25], ["O", "4e", 0, 0.0702, 0.25], ["O", "8f", 0.1013, 0.2125, 0.6169], ["O", "8f", 0.1853, 0.4352, 0.9102]], "relaxed_in": "r²SCAN", "before_relaxation": {"source": "a measured one from the Crystallography Open Database", "space_group": "P2_1/c", "cell": {"a": 6.562, "b": 8.714, "c": 7.068, "beta": 113.82}, "sites": [["Ca", "4e", 0.2487, 0.0816, 0.2561], ["Ti", "4e", 0.2498, 0.7443, 0.5124], ["Si", "4e", 0.2507, 0.0673, 0.7506], ["O", "4e", 0.0671, 0.1825, 0.5905], ["O", "4e", 0.1448, 0.5414, 0.3813], ["O", "4e", 0.2498, 0.6788, 0.7497], ["O", "4e", 0.352, 0.5381, 0.1178], ["O", "4e", 0.4374, 0.1851, 0.913]]}}, "notes_on_the_results": {"notes": ["The crystal's relaxation began in space group P2_1/c with 32 atoms in the primitive cell, and ended within 0.03 Å of the higher symmetry of space group C2/c.", "Through its 9 O, Ca shares edges with 4 Ca, 4 Ti and 3 Si, and corners with 2 Ti and 2 Si. Through its 6 O, Ti shares edges with 4 Ca, and corners with 2 Ca, 2 Ti (Ti–O–Ti 142°) and 4 Si. Through its 4 O, Si shares edges with 3 Ca, and corners with 2 Ca and 4 Ti.", "The TiO₂ in the mixture lies 14 meV per atom below its usual form, which is in space group P4_2/mnm (COD 9001681).", "Another structure of this formula, a measured one (COD 9000509) in space group P2_1/c, is level with the crystal, and has nearly the same volume.", "The relaxed crystal is itself among the listed phases, one from the Materials Project, and the Materials Project or the COD lists a sample in its space group.", "No moments survive from a start with parallel spins.", "The band gap is indirect, from a point near k = (0.38, 0, −0.23) to Γ. The least direct gap lies at a point near k = (0, 0.23, 0). Here k is in the reciprocal axes of the conventional cell."]}, "run_times": {"relaxation_and_ground_state": ["The learned potential PET-MAD, first guess at the structure, which DFT may not use (32 atoms): 12 s on 4 vCPUs (AMD EPYC).", "r²SCAN single point, 2 runs: 6 s (16 atoms, 245 k-points) and 7 s (32 atoms, 24 k-points, spin-polarised) on 16 vCPUs (AMD EPYC).", "r²SCAN single point (16 atoms, 48 k-points, spin-polarised): 12 s on 4 vCPUs (AMD EPYC).", "r²SCAN relaxation, 3 runs: from 7 s (16 atoms, 48 k-points, 2 steps) to 16 s (32 atoms, 120 k-points, 2 steps) on 16 vCPUs, summing to 37 s.", "r²SCAN single point with band energies (16 atoms, 48 k-points, bands at 109 k-points): 8 s on 16 vCPUs (AMD EPYC).", "r²SCAN single point with band energies, 2 runs (16 atoms, 48 k-points): 8 s (bands at 10 k-points) and 10 s (bands at 34 k-points) on 4 vCPUs (AMD EPYC).", "Together these used 18 vCPU-minutes."]}}